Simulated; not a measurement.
{"formula": "ZrNi4Zn", "space_group": "F-43m", "property": "surface energy and work function", "of": {"face": "(1 1 0)", "termination": "half a plane of Ni, with ZrNi2Zn at 1.20 Å beneath it as cut"}, "method": {"name": "r²SCAN on a slab", "program": "dft", "known_error": "In our r²SCAN tests, work functions were 0.2 eV too low on average and up to 0.7 (37 faces of 16 crystals), and five elements' mean surface energies within 21% of measurement; compounds' are untested."}, "notes": ["The slab has no spin, so any moment that Ni would take up at the face is left out.", "The surface stress is rough: in our test on one face of a metal, it went from 0.8 to 1.9 N/m with the mesh and the thickness.", "The cut leaves half of one plane on each side, and a face that ends in a whole plane can have very different values.", "The cut breaks 25.1 Ni–Zn (2.78 Å), 18.8 Ni–Ni (2.35 Å), 18.8 Zr–Ni (2.78 Å) and 6.3 Zr–Zn (2.91 Å) bonds per nm², for the two new faces together.", "The slab is bare and stoichiometric. A learned potential (PET-OMat) chose its cut and starting positions, from which r²SCAN relaxed it. A reconstruction may have been missed, and no other thickness was tried."], "structure": {"cell": {"a": 6.711}, "sites": [["Zr", "4a", 0, 0, 0], ["Ni", "16e", 0.6241, 0.6241, 0.6241], ["Zn", "4c", 0.25, 0.25, 0.25]], "relaxed_in": "r²SCAN", "starting_structure": "a calculated one from the Materials Project", "slab": {"atoms": 30, "thickness_A": 11.9, "surface_cell": {"a": 4.75, "b": 6.71, "gamma": 90.0}}}, "values": {"surface_energy_J_per_m2": 2.27, "work_function_eV": 4.24, "tensile_surface_stress_averaged_over_directions_N_per_m": 2.0, "outer_atoms_move_out_from_slab_middle_A": {"Ni": -0.2}}, "ground_state": {"method": "r²SCAN", "program": "dft", "energy_above_hull_meV_per_atom": 0, "magnetic_order": "none"}, "notes_on_the_results": {"notes": ["Another cut of this face gives 2.26 J/m², as the mean of its two sides."]}, "run_times": {"this_property": ["The learned potential PET-OMat, first guess at the structure, which DFT may not use (6 atoms): 10 s on 4 vCPUs (AMD EPYC).", "The learned potential PET-OMat, screening and relaxations of candidate slabs, 3 runs (at most 112 atoms): from 41 s (1 face) to 3.9 min (7 faces) on 16 vCPUs (AMD EPYC), summing to 6.1 min.", "r²SCAN relaxation in a fixed cell, 6 runs (cell with vacuum): from 22 s (24 atoms, 64 k-points, 5 steps) to 1.9 min (48 atoms, 40 k-points, 4 steps) on 16 vCPUs (AMD EPYC), summing to 6.0 min.", "r²SCAN single point, 8 runs: from 23 s (24 atoms, 144 k-points, cell with vacuum) to 2.1 min (60 atoms, 81 k-points, cell with vacuum) on 16 vCPUs (AMD EPYC), summing to 9.3 min.", "r²SCAN single point, 3 runs (6 atoms): from 60 s (2,448 k-points) to 2.4 min (3,024 k-points) on 4 vCPUs (AMD EPYC), summing to 4.7 min.", "Together these used 6.0 vCPU-hours.", "These runs were for 6 cuts of its faces together."]}}